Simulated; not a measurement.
{"material": "amorphous Y₀.₆Be₀.₄O₁.₁₁N₀.₁₂ on 4H-SiC", "family": "amorphous insulators on GaN and silicon carbide", "design": {"channel": "4H-SiC", "host": "Y", "guest": "Be", "share": 0.4, "nitrogen": 0.1}, "what": "one periodic stack of amorphous Y₀.₆Be₀.₄O₁.₁₁N₀.₁₂ and 4H-SiC(0001), with two interfaces", "formula": "Be19Y29C120H24N7O64Si120", "method": "Quenched from the melt with the learned potential PET-MAD, and partly relaxed in r²SCAN with the channel's inner planes held. The barriers use this stack's line-up, HSE06 edges for the channel, and dielectric-dependent PBE0 edges for the vibrating glass. The channel is two mirrored halves, whose backs are capped with hydrogen and face each other across a gap.", "check_against_measurements": {"summary": "Barriers for holes were compared with 18 photoemission values from three groups, mostly of simple oxides on GaN. A change of insulator within one group's values was 0.63 eV off, against 1.03 eV for predicting no change, but among the metal oxides alone it was hardly better than predicting no change. Barriers for electrons failed the same check (1.6 eV off, no better than no change), and oxynitrides, the interface's own dipole and the other properties are unchecked.", "properties": {"barrier for holes": {"bar": "missed, with an error in a change of 0.63 eV, where 0.5 was allowed and predicting no change gives 1.03", "least_change_taken_as_resolved": "0.65 eV"}}, "failed": {"barrier for electrons": "an error in a change of 1.63 eV, against a bar of 0.50 and 1.60 for predicting no change"}}, "known_limit": "Against 12 measured cases on GaN and SiC, ten of this method's conduction edges were within about 0.8 eV, as often high as low. MgO's was about 3 eV too low, and that of an oxide of Al and Ti 1.5 eV too high. So a change in the barrier for electrons between insulators was no better than predicting none.", "caveats": ["By our own rule, a cell is partly crystallised if its cations' strongest Bragg peak is over half a perfect crystal's. Glassy ones have 0.15 to 0.4 of it, and some lie between.", "The hybrid's gaps of these glasses can miss those of real films by about 2 eV either way. Silica's is 9.9 eV against a measured 8.9 (Afanas'ev and Stesmans, 2000), and MgO's barriers on GaN are 2.3 eV for holes and 0.1 for electrons, against a measured 1.2 and 2.8 (Supardan and colleagues, 2019)."], "quench_ps": 13.8, "partly_crystallised": false, "strongest_bragg_peak_of_the_cations": 0.231, "barriers_ev": {"electrons": 0.208, "holes": 1.779}, "r2scan_gap_at_one_k_point_ev": 2.568, "largest_force_left_ev_angstrom": 0.122, "structure_from_learned_potential": {"lattice_angstrom": [[9.228, 5.328, 0.0], [-9.228, 5.328, 0.0], [0.0, 0.0, 44.883]], "sites_fractional": [["Si", 0.0015, 0.5013, 0.6124], ["Si", 0.172, 0.8418, 0.609], ["Si", 0.9995, 0.9954, 0.6111], ["Si", 0.1717, 0.333, 0.6109], ["Si", 0.3344, 0.6694, 0.6132], ["Si", 0.3375, 0.1675, 0.6103], ["Si", 0.5048, 0.5034, 0.6126], ["Si", 0.6734, 0.8327, 0.6102], ["Si", 0.4999, 0.9993, 0.6075], ["Si", 0.6673, 0.3278, 0.6106], ["Si", 0.8395, 0.6678, 0.6122], ["Si", 0.8315, 0.1619, 0.6107], ["C", 0.1683, 0.6678, 0.598], ["C", 0.3377, 0.0044, 0.5941], ["C", 0.1678, 0.1649, 0.5975], ["C", 0.3364, 0.5027, 0.5981], ["C", 0.5028, 0.8311, 0.5974], ["C", 0.5031, 0.336, 0.5974], ["C", 0.6701, 0.6657, 0.597], ["C", 0.8365, 0.0001, 0.5964], ["C", 0.6692, 0.1647, 0.5955], ["C", 0.8352, 0.4981, 0.5977], ["C", 0.0017, 0.8334, 0.5956], ["C", 0.0016, 0.333, 0.5985], ["Si", 0.1666, 0.6663, 0.5551], ["Si", 0.3337, 0.0011, 0.5534], ["Si", 0.1666, 0.1659, 0.5548], ["Si", 0.3341, 0.501, 0.5553], ["Si", 0.5001, 0.832, 0.5547], ["Si", 0.5007, 0.3343, 0.5549], ["Si", 0.6671, 0.6661, 0.5549], ["Si", 0.8339, 0.9998, 0.5544], ["Si", 0.6673, 0.1666, 0.554], ["Si", 0.834, 0.5001, 0.5551], ["Si", 0.9997, 0.8332, 0.5543], ["Si", 0.0001, 0.3335, 0.5552], ["C", 0.1667, 0.5, 0.5406], ["C", 0.3333, 0.8333, 0.5406], ["C", 0.1667, 1.0, 0.5406], ["C", 0.3333, 0.3333, 0.5406], ["C", 0.5, 0.6667, 0.5406], ["C", 0.5, 0.1667, 0.5406], ["C", 0.6667, 0.5, 0.5406], ["C", 0.8333, 0.8333, 0.5406], ["C", 0.6667, 1.0, 0.5406], ["C", 0.8333, 0.3333, 0.5406], ["C", 0.0, 0.6667, 0.5406], ["C", 0.0, 0.1667, 0.5406], ["Si", 0.1667, 0.5, 0.4984], ["Si", 0.3333, 0.8333, 0.4984], ["Si", 0.1667, 1.0, 0.4984], ["Si", 0.3333, 0.3333, 0.4984], ["Si", 0.5, 0.6667, 0.4984], ["Si", 0.5, 0.1667, 0.4984], ["Si", 0.6667, 0.5, 0.4984], ["Si", 0.8333, 0.8333, 0.4984], ["Si", 0.6667, 1.0, 0.4984], ["Si", 0.8333, 0.3333, 0.4984], ["Si", 0.0, 0.6667, 0.4984], ["Si", 0.0, 0.1667, 0.4984], ["C", 0.1667, 0.6667, 0.4843], ["C", 0.3333, 0.0, 0.4843], ["C", 0.1667, 0.1667, 0.4843], ["C", 0.3333, 0.5, 0.4843], ["C", 0.5, 0.8333, 0.4843], ["C", 0.5, 0.3333, 0.4843], ["C", 0.6667, 0.6667, 0.4843], ["C", 0.8333, 0.0, 0.4843], ["C", 0.6667, 0.1667, 0.4843], ["C", 0.8333, 0.5, 0.4843], ["C", 0.0, 0.8333, 0.4843], ["C", 0.0, 0.3333, 0.4843], ["Si", 0.1667, 0.6667, 0.4423], ["Si", 0.3333, 0.0, 0.4423], ["Si", 0.1667, 0.1667, 0.4423], ["Si", 0.3333, 0.5, 0.4423], ["Si", 0.5, 0.8333, 0.4423], ["Si", 0.5, 0.3333, 0.4423], ["Si", 0.6667, 0.6667, 0.4423], ["Si", 0.8333, 0.0, 0.4423], ["Si", 0.6667, 0.1667, 0.4423], ["Si", 0.8333, 0.5, 0.4423], ["Si", 0.0, 0.8333, 0.4423], ["Si", 0.0, 0.3333, 0.4423], ["C", 1.0, 0.5, 0.4284], ["C", 0.1667, 0.8333, 0.4284], ["C", 0.0, 0.0, 0.4284], ["C", 0.1667, 0.3333, 0.4284], ["C", 0.3333, 0.6667, 0.4284], ["C", 0.3333, 0.1667, 0.4284], ["C", 0.5, 0.5, 0.4284], ["C", 0.6667, 0.8333, 0.4284], ["C", 0.5, 1.0, 0.4284], ["C", 0.6667, 0.3333, 0.4284], ["C", 0.8333, 0.6667, 0.4284], ["C", 0.8333, 0.1667, 0.4284], ["Si", 1.0, 0.5, 0.3862], ["Si", 0.1667, 0.8333, 0.3862], ["Si", 0.0, 0.0, 0.3862], ["Si", 0.1667, 0.3333, 0.3862], ["Si", 0.3333, 0.6667, 0.3862], ["Si", 0.3333, 0.1667, 0.3862], ["Si", 0.5, 0.5, 0.3862], ["Si", 0.6667, 0.8333, 0.3862], ["Si", 0.5, 1.0, 0.3862], ["Si", 0.6667, 0.3333, 0.3862], ["Si", 0.8333, 0.6667, 0.3862], ["Si", 0.8333, 0.1667, 0.3862], ["C", 0.1667, 0.6667, 0.3721], ["C", 0.3333, 0.0, 0.3721], ["C", 0.1667, 0.1667, 0.3721], ["C", 0.3333, 0.5, 0.3721], ["C", 0.5, 0.8333, 0.3721], ["C", 0.5, 0.3333, 0.3721], ["C", 0.6667, 0.6667, 0.3721], ["C", 0.8333, 0.0, 0.3721], ["C", 0.6667, 0.1667, 0.3721], ["C", 0.8333, 0.5, 0.3721], ["C", 0.0, 0.8333, 0.3721], ["C", 0.0, 0.3333, 0.3721], ["H", 0.1667, 0.6667, 0.3483], ["H", 0.3333, 0.0, 0.3483], ["H", 0.1667, 0.1667, 0.3483], ["H", 0.3333, 0.5, 0.3483], ["H", 0.5, 0.8333, 0.3483], ["H", 0.5, 0.3333, 0.3483], ["H", 0.6667, 0.6667, 0.3483], ["H", 0.8333, 0.0, 0.3483], ["H", 0.6667, 0.1667, 0.3483], ["H", 0.8333, 0.5, 0.3483], ["H", 0.0, 0.8333, 0.3483], ["H", 0.0, 0.3333, 0.3483], ["Si", 0.0007, 0.5063, 0.9987], ["Si", 0.1637, 0.8375, 0.9989], ["Si", 0.9951, 0.0063, 0.9986], ["Si", 0.1672, 0.3445, 0.9994], ["Si", 0.3342, 0.6762, 0.0025], ["Si", 0.3365, 0.1767, 0.9958], ["Si", 0.4967, 0.5088, 0.9988], ["Si", 0.6651, 0.8388, 0.0008], ["Si", 0.4982, 0.0018, 0.0028], ["Si", 0.6659, 0.3335, 0.9985], ["Si", 0.825, 0.6636, 0.9989], ["Si", 0.8281, 0.1702, 0.0007], ["C", 0.1648, 0.6725, 0.0139], ["C", 0.3308, 0.0053, 0.0127], ["C", 0.1661, 0.1723, 0.0116], ["C", 0.3319, 0.5065, 0.0145], ["C", 0.501, 0.8383, 0.0162], ["C", 0.5002, 0.3403, 0.0124], ["C", 0.6642, 0.6712, 0.0137], ["C", 0.832, 0.0048, 0.014], ["C", 0.6636, 0.1688, 0.0153], ["C", 0.8319, 0.5015, 0.0133], ["C", 0.9956, 0.8367, 0.012], ["C", 0.9974, 0.337, 0.0133], ["Si", 0.1658, 0.6676, 0.0561], ["Si", 0.3326, 0.0014, 0.0556], ["Si", 0.1669, 0.1676, 0.055], ["Si", 0.3332, 0.5006, 0.0563], ["Si", 0.5005, 0.8341, 0.0572], ["Si", 0.4999, 0.3345, 0.055], ["Si", 0.6661, 0.6669, 0.0559], ["Si", 0.8334, 0.0008, 0.0562], ["Si", 0.6664, 0.1675, 0.0566], ["Si", 0.8329, 0.5001, 0.0555], ["Si", 0.9992, 0.8339, 0.0553], ["Si", 0.9995, 0.334, 0.0557], ["C", 0.1667, 0.5, 0.07], ["C", 0.3333, 0.8333, 0.07], ["C", 0.1667, 1.0, 0.07], ["C", 0.3333, 0.3333, 0.07], ["C", 0.5, 0.6667, 0.07], ["C", 0.5, 0.1667, 0.07], ["C", 0.6667, 0.5, 0.07], ["C", 0.8333, 0.8333, 0.07], ["C", 0.6667, 1.0, 0.07], ["C", 0.8333, 0.3333, 0.07], ["C", 0.0, 0.6667, 0.07], ["C", 0.0, 0.1667, 0.07], ["Si", 0.1667, 0.5, 0.1122], ["Si", 0.3333, 0.8333, 0.1122], ["Si", 0.1667, 1.0, 0.1122], ["Si", 0.3333, 0.3333, 0.1122], ["Si", 0.5, 0.6667, 0.1122], ["Si", 0.5, 0.1667, 0.1122], ["Si", 0.6667, 0.5, 0.1122], ["Si", 0.8333, 0.8333, 0.1122], ["Si", 0.6667, 1.0, 0.1122], ["Si", 0.8333, 0.3333, 0.1122], ["Si", 0.0, 0.6667, 0.1122], ["Si", 0.0, 0.1667, 0.1122], ["C", 0.1667, 0.6667, 0.1262], ["C", 0.3333, 0.0, 0.1262], ["C", 0.1667, 0.1667, 0.1262], ["C", 0.3333, 0.5, 0.1262], ["C", 0.5, 0.8333, 0.1262], ["C", 0.5, 0.3333, 0.1262], ["C", 0.6667, 0.6667, 0.1262], ["C", 0.8333, 0.0, 0.1262], ["C", 0.6667, 0.1667, 0.1262], ["C", 0.8333, 0.5, 0.1262], ["C", 0.0, 0.8333, 0.1262], ["C", 0.0, 0.3333, 0.1262], ["Si", 0.1667, 0.6667, 0.1683], ["Si", 0.3333, 0.0, 0.1683], ["Si", 0.1667, 0.1667, 0.1683], ["Si", 0.3333, 0.5, 0.1683], ["Si", 0.5, 0.8333, 0.1683], ["Si", 0.5, 0.3333, 0.1683], ["Si", 0.6667, 0.6667, 0.1683], ["Si", 0.8333, 0.0, 0.1683], ["Si", 0.6667, 0.1667, 0.1683], ["Si", 0.8333, 0.5, 0.1683], ["Si", 0.0, 0.8333, 0.1683], ["Si", 0.0, 0.3333, 0.1683], ["C", 1.0, 0.5, 0.1822], ["C", 0.1667, 0.8333, 0.1822], ["C", 0.0, 0.0, 0.1822], ["C", 0.1667, 0.3333, 0.1822], ["C", 0.3333, 0.6667, 0.1822], ["C", 0.3333, 0.1667, 0.1822], ["C", 0.5, 0.5, 0.1822], ["C", 0.6667, 0.8333, 0.1822], ["C", 0.5, 1.0, 0.1822], ["C", 0.6667, 0.3333, 0.1822], ["C", 0.8333, 0.6667, 0.1822], ["C", 0.8333, 0.1667, 0.1822], ["Si", 1.0, 0.5, 0.2244], ["Si", 0.1667, 0.8333, 0.2244], ["Si", 0.0, 0.0, 0.2244], ["Si", 0.1667, 0.3333, 0.2244], ["Si", 0.3333, 0.6667, 0.2244], ["Si", 0.3333, 0.1667, 0.2244], ["Si", 0.5, 0.5, 0.2244], ["Si", 0.6667, 0.8333, 0.2244], ["Si", 0.5, 1.0, 0.2244], ["Si", 0.6667, 0.3333, 0.2244], ["Si", 0.8333, 0.6667, 0.2244], ["Si", 0.8333, 0.1667, 0.2244], ["C", 0.1667, 0.6667, 0.2384], ["C", 0.3333, 0.0, 0.2384], ["C", 0.1667, 0.1667, 0.2384], ["C", 0.3333, 0.5, 0.2384], ["C", 0.5, 0.8333, 0.2384], ["C", 0.5, 0.3333, 0.2384], ["C", 0.6667, 0.6667, 0.2384], ["C", 0.8333, 0.0, 0.2384], ["C", 0.6667, 0.1667, 0.2384], ["C", 0.8333, 0.5, 0.2384], ["C", 0.0, 0.8333, 0.2384], ["C", 0.0, 0.3333, 0.2384], ["H", 0.1667, 0.6667, 0.2623], ["H", 0.3333, 0.0, 0.2623], ["H", 0.1667, 0.1667, 0.2623], ["H", 0.3333, 0.5, 0.2623], ["H", 0.5, 0.8333, 0.2623], ["H", 0.5, 0.3333, 0.2623], ["H", 0.6667, 0.6667, 0.2623], ["H", 0.8333, 0.0, 0.2623], ["H", 0.6667, 0.1667, 0.2623], ["H", 0.8333, 0.5, 0.2623], ["H", 0.0, 0.8333, 0.2623], ["H", 0.0, 0.3333, 0.2623], ["N", 0.1922, 0.878, 0.6457], ["Y", 0.5226, 0.7126, 0.6793], ["O", 0.9283, 0.2859, 0.8201], ["O", 0.4897, 0.803, 0.9171], ["O", 0.5956, 0.6873, 0.8192], ["O", 0.468, 0.8576, 0.832], ["Y", 0.1364, 0.7086, 0.8693], ["O", 0.6659, 0.3064, 0.6466], ["N", 0.0889, 0.8855, 0.6975], ["O", 0.6024, 0.1704, 0.823], ["O", 0.7044, 0.4388, 0.7661], ["O", 0.1661, 0.5425, 0.8912], ["O", 0.3829, 0.3375, 0.7647], ["Be", 0.502, 0.8311, 0.9524], ["Y", 0.0949, 0.8877, 0.7989], ["Y", 0.4779, 0.231, 0.791], ["O", 0.8134, 0.2975, 0.6998], ["O", 0.3356, 0.6796, 0.6506], ["Y", 0.2335, 0.5034, 0.7459], ["O", 0.0067, 0.9578, 0.7626], ["O", 0.1765, 0.3678, 0.963], ["Y", 0.3346, 0.9977, 0.933], ["O", 0.1572, 0.013, 0.9117], ["O", 0.4846, 1.0, 0.6436], ["Y", 0.9996, 0.3095, 0.675], ["Y", 0.7914, 0.2982, 0.7472], ["Be", 0.8226, 0.8095, 0.6626], ["Y", 0.2127, 0.0627, 0.8644], ["Y", 0.762, 0.48, 0.6778], ["O", 0.4887, 0.5222, 0.9624], ["O", 0.0149, 0.4896, 0.7585], ["Be", 0.2305, 0.285, 0.8159], ["Be", 0.6513, 0.5905, 0.8329], ["O", 0.0356, 0.8538, 0.8474], ["Be", 0.4586, 0.1859, 0.7182], ["O", 0.5382, 0.143, 0.7449], ["O", 0.7248, 0.432, 0.9026], ["Y", 0.7945, 0.9213, 0.7445], ["O", 0.5868, 0.4306, 0.8214], ["Be", 0.0779, 0.9131, 0.6626], ["N", 0.8488, 0.6781, 0.6498], ["Y", 0.4428, 0.8963, 0.7484], ["O", 0.8029, 0.1625, 0.9638], ["Be", 0.7756, 0.6033, 0.7765], ["O", 0.9765, 0.0099, 0.961], ["O", 0.0488, 0.1295, 0.8631], ["Y", 0.6391, 0.3327, 0.8568], ["Be", 0.0477, 0.6144, 0.7364], ["O", 0.1604, 0.8424, 0.9618], ["Y", 0.7146, 0.0537, 0.8138], ["O", 0.6989, 0.6929, 0.7651], ["Y", 0.8632, 0.371, 0.9308], ["Y", 0.6315, 0.0988, 0.6797], ["O", 0.0125, 0.5132, 0.9625], ["Y", 0.5423, 0.3922, 0.9344], ["O", 0.7625, 0.0318, 0.8623], ["O", 0.9348, 0.6152, 0.714], ["O", 0.2441, 0.1457, 0.8123], ["O", 0.7879, 0.7751, 0.7], ["Be", 0.3549, 0.3648, 0.874], ["Y", 0.9679, 0.5161, 0.809], ["O", 0.9582, 0.6975, 0.8959], ["O", 0.5927, 0.9097, 0.71], ["Y", 0.0335, 0.3257, 0.8668], ["Be", 0.3341, 0.8416, 0.8143], ["N", 0.6649, 0.3085, 0.9608], ["Be", 0.3514, 0.0174, 0.6572], ["O", 0.8103, 0.6524, 0.9628], ["O", 0.4102, 0.5353, 0.7103], ["O", 0.1776, 0.3284, 0.6477], ["O", 0.3548, 0.7069, 0.9665], ["O", 0.4234, 0.2663, 0.8743], ["Be", 0.9329, 0.7672, 0.7069], ["O", 0.6923, 0.8326, 0.6469], ["O", 0.0038, 0.4994, 0.6507], ["Y", 0.1509, 0.1788, 0.7521], ["O", 0.1588, 0.3356, 0.7899], ["Be", 0.8941, 0.7781, 0.8713], ["O", 0.5522, 0.349, 0.7038], ["O", 0.6366, 0.1109, 0.9163], ["O", 0.6537, 0.8513, 0.9642], ["O", 0.2931, 0.1585, 0.7188], ["Y", 0.1463, 0.7128, 0.6785], ["Be", 0.241, 0.0091, 0.705], ["Y", 0.5309, 0.9413, 0.8785], ["O", 0.4123, 0.6405, 0.774], ["O", 0.3449, 0.1642, 0.6472], ["Be", 0.5877, 0.7273, 0.7851], ["O", 0.6214, 0.8923, 0.7757], ["Be", 0.8339, 0.5588, 0.8811], ["O", 0.5007, 0.5077, 0.6497], ["Y", 0.3014, 0.5588, 0.9295], ["Y", 0.9667, 0.8178, 0.9348], ["O", 0.3293, 0.9388, 0.7883], ["Y", 0.553, 0.4949, 0.7401], ["Y", 0.1561, 0.1976, 0.9329], ["O", 0.9849, 0.974, 0.648], ["O", 0.8215, 0.1505, 0.6477], ["O", 0.9599, 0.231, 0.9118], ["Y", 0.7827, 0.0092, 0.9272], ["O", 0.8619, 0.8892, 0.8945], ["N", 0.8753, 0.1538, 0.7661], ["Y", 0.3384, 0.3276, 0.6805], ["O", 0.2799, 0.39, 0.8451], ["O", 0.1321, 0.3094, 0.7132], ["Be", 0.9873, 0.257, 0.7911], ["O", 0.5057, 0.9925, 0.9651], ["Y", 0.3632, 0.6093, 0.822], ["Be", 0.8935, 0.0124, 0.8711], ["O", 0.9197, 0.6741, 0.7912], ["O", 0.3208, 0.9291, 0.8821], ["O", 0.9039, 0.4806, 0.8581], ["N", 0.1879, 0.6829, 0.8211], ["O", 0.2193, 0.6944, 0.727], ["N", 0.3421, 0.1858, 0.9573], ["Be", 0.6382, 0.1445, 0.9521], ["O", 0.395, 0.0291, 0.694], ["O", 0.755, 0.6269, 0.8601], ["O", 0.329, 0.3931, 0.9064]]}, "structure_after_r2scan": {"lattice_angstrom": [[9.228, 5.328, 0.0], [-9.228, 5.328, 0.0], [0.0, 0.0, 44.883]], "sites_fractional": [["Si", 0.0007, 0.4987, 0.6123], ["Si", 0.1715, 0.8395, 0.6092], ["Si", 0.9983, 0.993, 0.611], ["Si", 0.1712, 0.3307, 0.611], ["Si", 0.3339, 0.667, 0.6131], ["Si", 0.3369, 0.1655, 0.6104], ["Si", 0.5039, 0.5009, 0.6125], ["Si", 0.6721, 0.8308, 0.6102], ["Si", 0.4994, 0.9975, 0.6075], ["Si", 0.6669, 0.3259, 0.6107], ["Si", 0.8388, 0.6656, 0.6124], ["Si", 0.831, 0.1598, 0.6106], ["C", 0.1677, 0.6658, 0.5981], ["C", 0.337, 0.0024, 0.5943], ["C", 0.1671, 0.1628, 0.5976], ["C", 0.3357, 0.5006, 0.5982], ["C", 0.5021, 0.8297, 0.5974], ["C", 0.5025, 0.3339, 0.5976], ["C", 0.6694, 0.6639, 0.5971], ["C", 0.8355, 0.9981, 0.5965], ["C", 0.6685, 0.163, 0.5956], ["C", 0.8345, 0.4962, 0.5978], ["C", 0.0011, 0.8314, 0.5957], ["C", 0.0015, 0.3311, 0.5986], ["Si", 0.1665, 0.666, 0.5551], ["Si", 0.3337, 0.0009, 0.5535], ["Si", 0.1665, 0.1653, 0.5549], ["Si", 0.3341, 0.5006, 0.5553], ["Si", 0.5001, 0.8317, 0.5547], ["Si", 0.5006, 0.3338, 0.555], ["Si", 0.667, 0.6657, 0.555], ["Si", 0.8338, 0.9994, 0.5544], ["Si", 0.6672, 0.1663, 0.554], ["Si", 0.8338, 0.4997, 0.5552], ["Si", 0.9997, 0.8328, 0.5544], ["Si", 0.0001, 0.3331, 0.5552], ["C", 0.1667, 0.5, 0.5406], ["C", 0.3333, 0.8333, 0.5406], ["C", 0.1667, 1.0, 0.5406], ["C", 0.3333, 0.3333, 0.5406], ["C", 0.5, 0.6667, 0.5406], ["C", 0.5, 0.1667, 0.5406], ["C", 0.6667, 0.5, 0.5406], ["C", 0.8333, 0.8333, 0.5406], ["C", 0.6667, 1.0, 0.5406], ["C", 0.8333, 0.3333, 0.5406], ["C", 0.0, 0.6667, 0.5406], ["C", 0.0, 0.1667, 0.5406], ["Si", 0.1667, 0.5, 0.4984], ["Si", 0.3333, 0.8333, 0.4984], ["Si", 0.1667, 1.0, 0.4984], ["Si", 0.3333, 0.3333, 0.4984], ["Si", 0.5, 0.6667, 0.4984], ["Si", 0.5, 0.1667, 0.4984], ["Si", 0.6667, 0.5, 0.4984], ["Si", 0.8333, 0.8333, 0.4984], ["Si", 0.6667, 1.0, 0.4984], ["Si", 0.8333, 0.3333, 0.4984], ["Si", 0.0, 0.6667, 0.4984], ["Si", 0.0, 0.1667, 0.4984], ["C", 0.1667, 0.6667, 0.4843], ["C", 0.3333, 0.0, 0.4843], ["C", 0.1667, 0.1667, 0.4843], ["C", 0.3333, 0.5, 0.4843], ["C", 0.5, 0.8333, 0.4843], ["C", 0.5, 0.3333, 0.4843], ["C", 0.6667, 0.6667, 0.4843], ["C", 0.8333, 0.0, 0.4843], ["C", 0.6667, 0.1667, 0.4843], ["C", 0.8333, 0.5, 0.4843], ["C", 0.0, 0.8333, 0.4843], ["C", 0.0, 0.3333, 0.4843], ["Si", 0.1667, 0.6667, 0.4423], ["Si", 0.3333, 0.0, 0.4423], ["Si", 0.1667, 0.1667, 0.4423], ["Si", 0.3333, 0.5, 0.4423], ["Si", 0.5, 0.8333, 0.4423], ["Si", 0.5, 0.3333, 0.4423], ["Si", 0.6667, 0.6667, 0.4423], ["Si", 0.8333, 0.0, 0.4423], ["Si", 0.6667, 0.1667, 0.4423], ["Si", 0.8333, 0.5, 0.4423], ["Si", 0.0, 0.8333, 0.4423], ["Si", 0.0, 0.3333, 0.4423], ["C", 1.0, 0.5, 0.4284], ["C", 0.1667, 0.8333, 0.4284], ["C", 0.0, 0.0, 0.4284], ["C", 0.1667, 0.3333, 0.4284], ["C", 0.3333, 0.6667, 0.4284], ["C", 0.3333, 0.1667, 0.4284], ["C", 0.5, 0.5, 0.4284], ["C", 0.6667, 0.8333, 0.4284], ["C", 0.5, 1.0, 0.4284], ["C", 0.6667, 0.3333, 0.4284], ["C", 0.8333, 0.6667, 0.4284], ["C", 0.8333, 0.1667, 0.4284], ["Si", 1.0, 0.5, 0.3862], ["Si", 0.1667, 0.8333, 0.3862], ["Si", 0.0, 0.0, 0.3862], ["Si", 0.1667, 0.3333, 0.3862], ["Si", 0.3333, 0.6667, 0.3862], ["Si", 0.3333, 0.1667, 0.3862], ["Si", 0.5, 0.5, 0.3862], ["Si", 0.6667, 0.8333, 0.3862], ["Si", 0.5, 1.0, 0.3862], ["Si", 0.6667, 0.3333, 0.3862], ["Si", 0.8333, 0.6667, 0.3862], ["Si", 0.8333, 0.1667, 0.3862], ["C", 0.1667, 0.6667, 0.3721], ["C", 0.3333, 0.0, 0.3721], ["C", 0.1667, 0.1667, 0.3721], ["C", 0.3333, 0.5, 0.3721], ["C", 0.5, 0.8333, 0.3721], ["C", 0.5, 0.3333, 0.3721], ["C", 0.6667, 0.6667, 0.3721], ["C", 0.8333, 0.0, 0.3721], ["C", 0.6667, 0.1667, 0.3721], ["C", 0.8333, 0.5, 0.3721], ["C", 0.0, 0.8333, 0.3721], ["C", 0.0, 0.3333, 0.3721], ["H", 0.1667, 0.6667, 0.3483], ["H", 0.3333, 0.0, 0.3483], ["H", 0.1667, 0.1667, 0.3483], ["H", 0.3333, 0.5, 0.3483], ["H", 0.5, 0.8333, 0.3483], ["H", 0.5, 0.3333, 0.3483], ["H", 0.6667, 0.6667, 0.3483], ["H", 0.8333, 0.0, 0.3483], ["H", 0.6667, 0.1667, 0.3483], ["H", 0.8333, 0.5, 0.3483], ["H", 0.0, 0.8333, 0.3483], ["H", 0.0, 0.3333, 0.3483], ["Si", 0.9995, 0.5041, 0.9988], ["Si", 0.1638, 0.8349, 0.9991], ["Si", 0.994, 0.0024, 0.9987], ["Si", 0.1662, 0.3417, 0.9993], ["Si", 0.3331, 0.6731, 0.0023], ["Si", 0.3362, 0.1736, 0.9961], ["Si", 0.4962, 0.5064, 0.999], ["Si", 0.6644, 0.8359, 0.0011], ["Si", 0.4979, 0.9986, 0.0027], ["Si", 0.6661, 0.3299, 0.9985], ["Si", 0.8241, 0.661, 0.9991], ["Si", 0.8278, 0.1668, 0.0006], ["C", 0.1644, 0.67, 0.0139], ["C", 0.3311, 0.003, 0.0128], ["C", 0.1653, 0.1698, 0.0114], ["C", 0.3311, 0.504, 0.0144], ["C", 0.4998, 0.8353, 0.0161], ["C", 0.5004, 0.3383, 0.0122], ["C", 0.6636, 0.6689, 0.0139], ["C", 0.8317, 0.0024, 0.014], ["C", 0.6635, 0.1656, 0.0152], ["C", 0.8313, 0.4993, 0.0134], ["C", 0.9953, 0.834, 0.012], ["C", 0.9968, 0.3347, 0.0131], ["Si", 0.1657, 0.6671, 0.056], ["Si", 0.3327, 0.0009, 0.0556], ["Si", 0.1667, 0.1671, 0.0549], ["Si", 0.333, 0.5003, 0.0562], ["Si", 0.5002, 0.8335, 0.0572], ["Si", 0.5002, 0.3342, 0.055], ["Si", 0.6659, 0.6665, 0.0559], ["Si", 0.8333, 0.0004, 0.0561], ["Si", 0.6663, 0.1668, 0.0566], ["Si", 0.8327, 0.4995, 0.0555], ["Si", 0.999, 0.8333, 0.0552], ["Si", 0.9992, 0.3334, 0.0556], ["C", 0.1667, 0.5, 0.07], ["C", 0.3333, 0.8333, 0.07], ["C", 0.1667, 1.0, 0.07], ["C", 0.3333, 0.3333, 0.07], ["C", 0.5, 0.6667, 0.07], ["C", 0.5, 0.1667, 0.07], ["C", 0.6667, 0.5, 0.07], ["C", 0.8333, 0.8333, 0.07], ["C", 0.6667, 1.0, 0.07], ["C", 0.8333, 0.3333, 0.07], ["C", 0.0, 0.6667, 0.07], ["C", 0.0, 0.1667, 0.07], ["Si", 0.1667, 0.5, 0.1122], ["Si", 0.3333, 0.8333, 0.1122], ["Si", 0.1667, 1.0, 0.1122], ["Si", 0.3333, 0.3333, 0.1122], ["Si", 0.5, 0.6667, 0.1122], ["Si", 0.5, 0.1667, 0.1122], ["Si", 0.6667, 0.5, 0.1122], ["Si", 0.8333, 0.8333, 0.1122], ["Si", 0.6667, 1.0, 0.1122], ["Si", 0.8333, 0.3333, 0.1122], ["Si", 0.0, 0.6667, 0.1122], ["Si", 0.0, 0.1667, 0.1122], ["C", 0.1667, 0.6667, 0.1262], ["C", 0.3333, 0.0, 0.1262], ["C", 0.1667, 0.1667, 0.1262], ["C", 0.3333, 0.5, 0.1262], ["C", 0.5, 0.8333, 0.1262], ["C", 0.5, 0.3333, 0.1262], ["C", 0.6667, 0.6667, 0.1262], ["C", 0.8333, 0.0, 0.1262], ["C", 0.6667, 0.1667, 0.1262], ["C", 0.8333, 0.5, 0.1262], ["C", 0.0, 0.8333, 0.1262], ["C", 0.0, 0.3333, 0.1262], ["Si", 0.1667, 0.6667, 0.1683], ["Si", 0.3333, 0.0, 0.1683], ["Si", 0.1667, 0.1667, 0.1683], ["Si", 0.3333, 0.5, 0.1683], ["Si", 0.5, 0.8333, 0.1683], ["Si", 0.5, 0.3333, 0.1683], ["Si", 0.6667, 0.6667, 0.1683], ["Si", 0.8333, 0.0, 0.1683], ["Si", 0.6667, 0.1667, 0.1683], ["Si", 0.8333, 0.5, 0.1683], ["Si", 0.0, 0.8333, 0.1683], ["Si", 0.0, 0.3333, 0.1683], ["C", 1.0, 0.5, 0.1822], ["C", 0.1667, 0.8333, 0.1822], ["C", 0.0, 0.0, 0.1822], ["C", 0.1667, 0.3333, 0.1822], ["C", 0.3333, 0.6667, 0.1822], ["C", 0.3333, 0.1667, 0.1822], ["C", 0.5, 0.5, 0.1822], ["C", 0.6667, 0.8333, 0.1822], ["C", 0.5, 1.0, 0.1822], ["C", 0.6667, 0.3333, 0.1822], ["C", 0.8333, 0.6667, 0.1822], ["C", 0.8333, 0.1667, 0.1822], ["Si", 1.0, 0.5, 0.2244], ["Si", 0.1667, 0.8333, 0.2244], ["Si", 0.0, 0.0, 0.2244], ["Si", 0.1667, 0.3333, 0.2244], ["Si", 0.3333, 0.6667, 0.2244], ["Si", 0.3333, 0.1667, 0.2244], ["Si", 0.5, 0.5, 0.2244], ["Si", 0.6667, 0.8333, 0.2244], ["Si", 0.5, 1.0, 0.2244], ["Si", 0.6667, 0.3333, 0.2244], ["Si", 0.8333, 0.6667, 0.2244], ["Si", 0.8333, 0.1667, 0.2244], ["C", 0.1667, 0.6667, 0.2384], ["C", 0.3333, 0.0, 0.2384], ["C", 0.1667, 0.1667, 0.2384], ["C", 0.3333, 0.5, 0.2384], ["C", 0.5, 0.8333, 0.2384], ["C", 0.5, 0.3333, 0.2384], ["C", 0.6667, 0.6667, 0.2384], ["C", 0.8333, 0.0, 0.2384], ["C", 0.6667, 0.1667, 0.2384], ["C", 0.8333, 0.5, 0.2384], ["C", 0.0, 0.8333, 0.2384], ["C", 0.0, 0.3333, 0.2384], ["H", 0.1667, 0.6667, 0.2623], ["H", 0.3333, 0.0, 0.2623], ["H", 0.1667, 0.1667, 0.2623], ["H", 0.3333, 0.5, 0.2623], ["H", 0.5, 0.8333, 0.2623], ["H", 0.5, 0.3333, 0.2623], ["H", 0.6667, 0.6667, 0.2623], ["H", 0.8333, 0.0, 0.2623], ["H", 0.6667, 0.1667, 0.2623], ["H", 0.8333, 0.5, 0.2623], ["H", 0.0, 0.8333, 0.2623], ["H", 0.0, 0.3333, 0.2623], ["N", 0.1915, 0.8749, 0.6461], ["Y", 0.5207, 0.7045, 0.6791], ["O", 0.9208, 0.2684, 0.8202], ["O", 0.4968, 0.7974, 0.9173], ["O", 0.5981, 0.6713, 0.8193], ["O", 0.4616, 0.8343, 0.8326], ["Y", 0.1373, 0.692, 0.8693], ["O", 0.6661, 0.3048, 0.6468], ["N", 0.0875, 0.8814, 0.6975], ["O", 0.5957, 0.1462, 0.8259], ["O", 0.7021, 0.4268, 0.7667], ["O", 0.1757, 0.531, 0.8906], ["O", 0.3762, 0.3123, 0.7663], ["Be", 0.5019, 0.8268, 0.9526], ["Y", 0.0948, 0.8748, 0.7986], ["Y", 0.4758, 0.2131, 0.7928], ["O", 0.8119, 0.2916, 0.7], ["O", 0.3349, 0.6754, 0.6506], ["Y", 0.229, 0.4936, 0.7459], ["O", 0.0025, 0.9447, 0.7632], ["O", 0.1751, 0.3629, 0.9628], ["Y", 0.3366, 0.9947, 0.9332], ["O", 0.157, 0.0064, 0.9123], ["O", 0.4834, 0.9976, 0.6438], ["Y", 0.999, 0.3067, 0.6747], ["Y", 0.7881, 0.2879, 0.7471], ["Be", 0.8228, 0.8091, 0.6622], ["Y", 0.2085, 0.046, 0.8648], ["Y", 0.7591, 0.4768, 0.6779], ["O", 0.4875, 0.5173, 0.9625], ["O", 0.0107, 0.4799, 0.7582], ["Be", 0.2246, 0.2624, 0.8164], ["Be", 0.6556, 0.5756, 0.8331], ["O", 0.0366, 0.837, 0.8474], ["Be", 0.4568, 0.1797, 0.7184], ["O", 0.5337, 0.1345, 0.7455], ["O", 0.7255, 0.4226, 0.9032], ["Y", 0.7882, 0.908, 0.7441], ["O", 0.5907, 0.4137, 0.8227], ["Be", 0.0758, 0.9083, 0.6625], ["N", 0.8486, 0.6756, 0.6502], ["Y", 0.4412, 0.8914, 0.747], ["O", 0.8028, 0.1564, 0.9636], ["Be", 0.7766, 0.5919, 0.776], ["O", 0.9755, 0.0026, 0.9609], ["O", 0.0448, 0.1145, 0.8621], ["Y", 0.6393, 0.3153, 0.8586], ["Be", 0.045, 0.6054, 0.7361], ["O", 0.1627, 0.8398, 0.962], ["Y", 0.7086, 0.0325, 0.8138], ["O", 0.7006, 0.6809, 0.765], ["Y", 0.8653, 0.3617, 0.9312], ["Y", 0.6323, 0.0953, 0.6791], ["O", 0.0082, 0.5099, 0.9626], ["Y", 0.5462, 0.3885, 0.9352], ["O", 0.7578, 0.0118, 0.8622], ["O", 0.9347, 0.6113, 0.7139], ["O", 0.2417, 0.1249, 0.8134], ["O", 0.7884, 0.7736, 0.6998], ["Be", 0.3572, 0.3481, 0.8743], ["Y", 0.9609, 0.4991, 0.8094], ["O", 0.962, 0.6854, 0.8964], ["O", 0.5933, 0.9048, 0.7098], ["Y", 0.0348, 0.3143, 0.8665], ["Be", 0.3301, 0.8178, 0.814], ["N", 0.6653, 0.3013, 0.9609], ["Be", 0.351, 0.0141, 0.6572], ["O", 0.8074, 0.6484, 0.9629], ["O", 0.4098, 0.5267, 0.7108], ["O", 0.1772, 0.3247, 0.6479], ["O", 0.3538, 0.7018, 0.9662], ["O", 0.4216, 0.2462, 0.8752], ["Be", 0.9312, 0.7621, 0.7066], ["O", 0.6895, 0.8295, 0.6471], ["O", 0.0025, 0.4963, 0.6506], ["Y", 0.1451, 0.1648, 0.7516], ["O", 0.1509, 0.3114, 0.7906], ["Be", 0.8975, 0.7651, 0.8717], ["O", 0.5515, 0.3436, 0.7048], ["O", 0.6371, 0.1044, 0.9159], ["O", 0.6528, 0.8468, 0.9645], ["O", 0.2917, 0.1531, 0.7183], ["Y", 0.143, 0.7065, 0.6779], ["Be", 0.2401, 0.0044, 0.7047], ["Y", 0.5288, 0.9297, 0.8783], ["O", 0.413, 0.6079, 0.7744], ["O", 0.3444, 0.1608, 0.6475], ["Be", 0.5872, 0.7095, 0.7851], ["O", 0.6102, 0.8705, 0.7753], ["Be", 0.8358, 0.5464, 0.8817], ["O", 0.5003, 0.5037, 0.6498], ["Y", 0.3111, 0.5519, 0.9298], ["Y", 0.9691, 0.8088, 0.935], ["O", 0.3284, 0.9195, 0.7886], ["Y", 0.542, 0.4798, 0.7425], ["Y", 0.1572, 0.1907, 0.9334], ["O", 0.9814, 0.9691, 0.6482], ["O", 0.8213, 0.148, 0.6477], ["O", 0.9601, 0.22, 0.9114], ["Y", 0.7817, 0.9986, 0.9274], ["O", 0.8652, 0.8771, 0.8945], ["N", 0.868, 0.1382, 0.7661], ["Y", 0.3379, 0.3228, 0.6804], ["O", 0.2804, 0.3697, 0.8453], ["O", 0.1283, 0.3026, 0.7136], ["Be", 0.9806, 0.2388, 0.7914], ["O", 0.5057, 0.9874, 0.965], ["Y", 0.364, 0.5882, 0.8224], ["Be", 0.8909, 0.9972, 0.8709], ["O", 0.9176, 0.661, 0.7921], ["O", 0.3169, 0.9132, 0.8832], ["O", 0.9053, 0.4648, 0.8594], ["N", 0.1852, 0.6583, 0.8207], ["O", 0.2167, 0.6857, 0.7269], ["N", 0.3435, 0.1813, 0.9576], ["Be", 0.639, 0.1379, 0.952], ["O", 0.3942, 0.0241, 0.6943], ["O", 0.7592, 0.6146, 0.8604], ["O", 0.336, 0.3836, 0.9065]]}, "definitions": "The barrier for holes is the channel's valence edge less the insulator's, and that for electrons is the insulator's conduction edge less the channel's. By our own rule, the glass's valence edge passes over one filled level for every 20 anions, which in oxides usually puts it 0.2 to 0.7 eV under the highest, and with nitrogen can put it further. Its conduction edge passes over up to as many empty levels that are spread over fewer than ten atoms.", "run_times": ["r²SCAN and HSE06 on the channel's crystal (8 atoms): 8 s on 16 vCPUs (Intel Xeon).", "melt, quench and vibrations of the glass with PET-MAD, 6 runs (112 atoms): 2,120 to 2,527 s each on 4 vCPUs (AMD EPYC).", "r²SCAN relaxation of the glass in the DFT code, 6 runs (112 atoms): 269 to 665 s each on 16 vCPUs (Intel Xeon).", "levels of the glass in the DFT code, once with HSE06 and twice with dielectric-dependent PBE0, 6 runs (112 atoms): 243 to 644 s each on 16 vCPUs (Intel Xeon).", "melt and quench of the insulator on the channel with PET-MAD, 10 runs (287 atoms): 723 to 2,411 s each on 16 vCPUs (AMD EPYC, Intel Xeon).", "r²SCAN relaxation of the stack in the DFT code, 10 runs (383 atoms): 186 to 291 s each on 16 vCPUs (Intel Xeon)."]}